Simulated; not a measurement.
{"formula": "C8H20AlNO", "space_group": "P-1", "property": "Bader charges", "method": {"name": "r²SCAN+rVV10, with Bader's analysis of the density", "program": "our DFT code", "known_error": "In our tests on over 100 crystals, our DFT code's and VASP's mean charges of an element differed by 0.01 e in the median, and by about 0.3 e at most, in perchlorates, where our DFT code's match a calculation with all the electrons."}, "notes": ["Sites are numbered by element in the order of the structure's list, and are given only where an element's atoms differ by 0.05 e or more.", "A Bader charge is not an oxidation state: in a salt it's usually smaller, and in an alloy it also counts how the atoms share the space.", "Our own script averages the atoms' charges, and gives any maximum of the density on a bond between two like atoms of a non-metal or metalloid to those atoms.", "The remaining notes are on the crystal's structure and ground state.", "In a crystal of molecules, the gap in r²SCAN+rVV10 was typically 35 to 45% narrower than by G₀W₀ in our tests."], "structure": {"cell": {"a": 7.793, "b": 8.065, "c": 9.274, "alpha": 67.19, "beta": 84.56, "gamma": 69.69}, "sites": [["N", "2i", 0.2442, 0.4278, 0.2089], ["H", "2i", 0.0331, 0.1918, 0.3932], ["H", "2i", 0.0405, 0.585, 0.3185], ["H", "2i", 0.0537, 0.797, 0.0365], ["H", "2i", 0.0923, 0.3037, 0.5025], ["H", "2i", 0.0806, 0.8919, 0.1714], ["H", "2i", 0.1641, 0.8318, 0.7917], ["H", "2i", 0.2043, 0.0583, 0.5453], ["H", "2i", 0.2495, 0.1219, 0.9344], ["H", "2i", 0.2745, 0.7852, 0.0802], ["H", "2i", 0.2799, 0.7056, 0.6728], ["H", "2i", 0.2619, 0.6926, 0.4116], ["H", "2i", 0.2587, 0.0758, 0.2053], ["H", "2i", 0.2792, 0.2672, 0.7431], ["H", "2i", 0.3158, 0.4427, 0.4967], ["H", "2i", 0.3837, 0.6578, 0.8509], ["H", "2i", 0.41, 0.231, 0.3967], ["H", "2i", 0.437, 0.2027, 0.8938], ["H", "2i", 0.4272, 0.9431, 0.3596], ["H", "2i", 0.4434, 0.5453, 0.3399], ["H", "2i", 0.4742, 0.109, 0.1839], ["Al", "2i", 0.1566, 0.4812, 0.9019], ["C", "2i", 0.1435, 0.7761, 0.1294], ["C", "2i", 0.1466, 0.1969, 0.45], ["C", "2i", 0.1727, 0.5858, 0.265], ["C", "2i", 0.2518, 0.6914, 0.7944], ["C", "2i", 0.2905, 0.2457, 0.8664], ["C", "2i", 0.2948, 0.2354, 0.3348], ["C", "2i", 0.3069, 0.5628, 0.3864], ["C", "2i", 0.3678, 0.0828, 0.2659], ["O", "2i", 0.0999, 0.446, 0.1082]], "relaxed_in": "r²SCAN+rVV10", "starting_structure": "a measured one from the Crystallography Open Database"}, "values": {"mean_charges_e": {"N": -0.55, "H": 0.01, "Al": 2.44, "C": -0.11, "O": -1.16}, "charges_of_unlike_sites_e": {"H1": 0.02, "H2": -0.01, "H3": 0.02, "H4": 0.0, "H5": 0.0, "H6": -0.01, "H7": 0.03, "H8": 0.0, "H9": 0.02, "H10": -0.02, "H11": 0.02, "H12": 0.01, "H13": -0.02, "H14": 0.01, "H15": 0.02, "H16": 0.02, "H17": 0.0, "H18": 0.0, "H19": 0.03, "H20": 0.03, "C1": -0.01, "C2": -0.05, "C3": 0.37, "C4": -0.76, "C5": -0.75, "C6": 0.37, "C7": -0.02, "C8": -0.01}, "mean_basin_volumes_Å3": {"N": 10.7, "H": 7.0, "Al": 4.7, "C": 10.3, "O": 12.9}}, "ground_state": {"method": "r²SCAN+rVV10", "program": "our DFT code", "energy_above_hull_meV_per_atom": 201, "magnetic_order": "none"}, "notes_on_the_results": {"notes": ["The remaining notes are on the crystal's structure and ground state.", "Its volume ends 5% smaller than in the measured structure from which it began. The calculation leaves out thermal and zero-point expansion."]}, "run_times": {"this_property": ["Our DFT code, r²SCAN+rVV10 single point with Bader charges (62 atoms, 80 k-points): 39 s on 16 vCPUs (Intel Xeon)."]}}